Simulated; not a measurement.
{"formula": "Ba2PtUS6", "space_group": "I4/m", "property": "refractive index and optical absorption", "method": {"name": "r²SCAN+rVV10 by independent particles, moved to HSE06's gap, without excitons, local fields, phonons or spin–orbit coupling", "program": "dft", "known_error": "In our tests on 54 crystals with direct gaps over 1.2 eV, it missed the refractive index measured below the gap by 3% on average, while Abbe numbers were about a quarter too high, and absorption near the edge was often only half the measured."}, "notes": ["The onsets share the error of HSE06's gap. In our three tests on gaps that end in an empty f level, HSE06 without spin–orbit coupling lay 0 to 1.1 eV above the measured optical gap.", "Coordinates of k are in the reciprocal axes of the conventional cell.", "The remaining notes are on the crystal's structure and ground state.", "With spin–orbit coupling a gap in r²SCAN+rVV10 is usually too narrow, so it needn't be nearer the real one than the gap without."], "caution": "Some of these results are doubtful; see the notes after them.", "structure": {"cell": {"a": 6.625, "c": 11.276}, "sites": [["Ba", "4d", 0, 0.5, 0.25], ["Pt", "2a", 0, 0, 0], ["U", "2b", 0, 0, 0.5], ["S", "4e", 0, 0, 0.2747], ["S", "8h", 0.171, 0.3049, 0]], "relaxed_in": "r²SCAN+rVV10", "starting_structure": "a calculated one from the Alexandria database"}, "values": {"refractive_index_at_long_wavelengths": 2.91, "electronic_permittivity": 8.46, "refractive_index_at_589_nm": 3.68, "refractive_index_at_589_nm_by_polarisation": {"across c": 3.85, "along c": 3.31}, "birefringence_at_long_wavelengths": 0.161, "birefringence_at_589_nm": 0.542, "abbe_number": null, "onset_of_direct_absorption_at_1_per_μm_eV": 2.08, "onset_above_band_gap_eV": 0.23, "onset_of_direct_absorption_at_10_per_μm_eV": 2.32, "direct_absorption_at_589_nm_per_μm": 1.4, "efficiency_of_an_ideal_solar_cell_0.5_μm_thick_by_direct_absorption_percent": 20.5}, "ground_state": {"method": "r²SCAN+rVV10", "program": "dft", "energy_above_hull_meV_per_atom": 67, "magnetic_order": "none"}, "notes_on_the_results": {"notes": ["Every transition is moved up by 1.03 eV, which makes the least direct gap 1.91 eV, as in HSE06. The band gap in HSE06 is 1.84 eV, and without phonons nothing is absorbed between the two.", "The transition across r²SCAN+rVV10's least direct gap, at the zone-boundary point k = (0.5, 0, 0.5), is forbidden or nearly so: its Kane energy 2|p|²/m is under 0.01 eV. No transition at that point up to 3.0 eV higher has a mean Kane energy of 1 eV.", "Some polarisation reaches 1 per μm at 1.92 eV, and at 2.08 eV all of them do, a spread of 0.16 eV. By axis, it is first reached at 2.08 eV across c and 1.92 eV along c. In between, the strongest absorption falls back to 1.3 per μm, at 2.08 eV.", "Up to 9 eV, the mean ε₂, smoothed by 0.1 eV, has peaks of 10 at 2.8 eV, 11 at 3.4 eV, 8.1 at 5.2 eV and 6.0 at 8.2 eV.", "Light of 589 nm lies above the direct gap, so the index there is the real part of a complex one, which we haven't tested and which can change fast with the wavelength. The mean index rises by 0.4608 from 656 to 486 nm, for an Abbe number of 5.8, which doesn't count, since the crystal absorbs at or near those wavelengths.", "Sunlight (AM1.5G) offers 18.5 mA/cm² above the band gap of 1.84 eV, of which a film 500 nm thick on a mirror, with no reflection at its front, absorbs 14.5 by direct transitions. With only the radiative loss of a perfect absorber with that gap, a film's efficiency would be 20.5%. That is as uncertain as the absorption near the edge.", "The shift exceeds the gap that it corrects, so the strength of the absorption near the edge is uncertain. With an empty 5f shell, the real absorption can begin far under HSE06's gap. UO₃'s begins about 1 eV under it (Wei et al., Chem. Sci. 16, 6744, 2025), and uranyl salts absorb from 2.5 eV (Skrodzki et al., Sci. Rep. 8, 11629, 2018), though our HSE06 gives UO₂F₂ a gap of 5.0 eV. If p, d or f levels of Pt and uranium form a band edge, spin–orbit coupling mixes them, which can brighten a weak or forbidden transition, though not one that parity forbids, and can shrink the spread between polarisations. r²SCAN+rVV10 misplaces the f levels of uranium, so the transitions from or to them are unreliable.", "Spin–orbit coupling, which is left out, narrows the least direct gap by 0.21 eV, and may move the onsets by as much. The absorption at 589 nm could then be much stronger.", "The remaining notes are on the crystal's structure and ground state.", "At its size, the gap in r²SCAN+rVV10 is typically 20 to 40% too narrow, by our tests, and can be under half the real one."]}, "run_times": {"this_property": ["HSE06 single point (10 atoms, 4×4×4 k-mesh): 94 s on 16 vCPUs (Intel Xeon).", "r²SCAN+rVV10 single point with independent-particle optics (10 atoms, 128 k-points, 117 bands, k·p interpolation between the k-points): 84 s on 4 vCPUs (Intel Xeon).", "r²SCAN+rVV10 single point with independent-particle optics (10 atoms, 128 k-points, 1 k-point for the optics, 43 empty bands): 62 s on 4 vCPUs (Intel Xeon).", "Together these used 35 vCPU-minutes."]}}